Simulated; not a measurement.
{"material": "Ag(001) on Ta-ended Ta₂N(0001) (ε-Fe₂N structure)", "family": "metal films on conducting carbides and nitrides", "design": {"metal": "Ag(001)", "substrate": "Ta2N(0001):Ta"}, "interface": "Ag(001) on Ta-ended Ta₂N(0001) (ε-Fe₂N structure)", "metal_structure": "fcc", "model": "A clean film on a clean face, at 0 K. It is strained to a common cell with at least six of its atoms to a layer, and never to a smaller one or a multiple of that, even where the two lattices match, so it usually meets the face at many different sites. The work of adhesion is the work to part them, or twice the metal's surface energy if that is less. The contact angle follows from it by the Young–Dupré equation.", "method": "r²SCAN+rVV10 with PAW at 450 eV, in the DFT code. The learned potential PET-MAD searched for the face's reconstruction and the film's placing, and DFT relaxed the lowest that it found, with the ceramic's lower half held and the film's outer layers rigid. There is no dipole correction. Each material's crystal and surface energy, and an insulator's band edges, were calculated once beforehand, and aren't among this design's timed runs.", "check_against_measurements": {"summary": "The work of adhesion was compared with published wetting, mostly read at second hand (Samsonov 1980, Xiao 1996, Nicholas 1998, Frage 2002, and others). Nearly all is of liquid drops, whose works were divided by 0.78, the median ratio of the liquids' measured tensions to the calculated surface energies. Only six pairs on these crystals were scored, too few for a verdict. Changes between Ag, Cu, Co and Ni on TiN were 0.89 J/m² off, against 1.68 for predicting none. The one change of substrate was 2.7 J/m² off, against a single doubtful angle for Co on ZrN, so the least change is supported only for a change of metal. On TiN and TiC, Ag, Cu, Co and Sn came out 0.5 to 1.2 J/m² too high. Pairs that reacted in the laboratory or were disputed were left out, though some are allowed here, such as Co on TiC. The angle was not scored, and the height is unchecked. Those six are all on the rock salt structure. Two that were found later, Cu on Mo₂C and Ag on Ti₂SnC, were missed by 0.1 and 0.2 J/m². The second was calculated to wet fully, so its value is just twice silver's surface energy. The other structures are unchecked, as are films of Sb, Bi and compounds.", "properties": {"work of adhesion": {"bar": "missed, with an error in a change of 1.30 J/m² where at most 0.45 was allowed, on 4 independent changes where 8 were needed", "least_change_taken_as_resolved": "1.5 J/m²"}}}, "warnings": ["This face's ending names its highest atoms, or an ionic crystal's highest cation, which needn't make up its whole outer plane."], "work_of_adhesion_J_per_m2": 2.59, "work_to_part_J_per_m2": 3.25, "work_to_part_before_sides_relax_J_per_m2": 3.44, "work_to_part_by_PET_MAD_J_per_m2": 2.91, "given_back_as_sides_relax_J_per_m2": {"film": 0.12, "ceramic": 0.07}, "contact_angle_degrees": 0, "metal_surface_energy_J_per_m2": 1.29, "ceramic_surface_energy_mean_of_both_faces_J_per_m2": 3.24, "first_layer_above_highest_ceramic_atom_angstrom": 2.25, "first_layer_to_nearest_ceramic_atom": {"Ag–Ta": {"least_angstrom": 2.7, "mean_angstrom": 2.8, "film_atoms": 15, "film_atoms_near_the_least": 15, "near_means_within_angstrom": 0.35}, "Ag–N": {"least_angstrom": 3.5, "mean_angstrom": 4.06, "film_atoms": 15, "film_atoms_near_the_least": 4, "near_means_within_angstrom": 0.35}}, "in_the_top_angstrom_of_a_cell_of_the_bare_face": "3 Ta", "area_angstrom2": 120.7, "film_principal_strains": [0.0033, -0.0345], "angle_as_laid_between_film_shortest_in_plane_bond_and_face_shortest_repeat_degrees": 12.2, "k_mesh": [3, 2, 1], "crystals": ["Ta₂N is indexed in P-31m, with a = 5.279 Å, c = 4.921 Å, as DFT relaxed it. It started from the Materials Project's entry mp-1079438, which PET-MAD relaxed first."], "structure_relaxed_by_PET_MAD": {"cell_angstrom": [[7.918, 4.572, 0.0], [-10.558, 9.143, 0.0], [0.0, 0.0, 28.056]], "elements": ["Ta", "Ta", "Ta", "Ta", "Ta", "Ta", "Ta", "Ta", "Ta", "Ta", "Ta", "Ta", "Ta", "Ta", "Ta", "N", "N", "N", "N", "N", "Ta", "Ta", "Ta", "Ta", "Ta", "Ta", "Ta", "Ta", "Ta", "Ta", "Ta", "Ta", "Ta", "Ta", "Ta", "N", "N", "N", "N", "N", "N", "N", "N", "N", "N", "Ta", "Ta", "Ta", "Ta", "Ta", "Ta", "Ta", "Ta", "Ta", "Ta", "Ta", "Ta", "Ta", "Ta", "Ta", "N", "N", "N", "N", "N", "Ta", "Ta", "Ta", "Ta", "Ta", "Ta", "Ta", "Ta", "Ta", "Ta", "Ta", "Ta", "Ta", "Ta", "Ta", "N", "N", "N", "N", "N", "N", "N", "N", "N", "N", "Ag", "Ag", "Ag", "Ag", "Ag", "Ag", "Ag", "Ag", "Ag", "Ag", "Ag", "Ag", "Ag", "Ag", "Ag", "Ag", "Ag", "Ag", "Ag", "Ag", "Ag", "Ag", "Ag", "Ag", "Ag", "Ag", "Ag", "Ag", "Ag", "Ag", "Ag", "Ag", "Ag", "Ag", "Ag", "Ag", "Ag", "Ag", "Ag", "Ag", "Ag", "Ag", "Ag", "Ag", "Ag", "Ag", "Ag", "Ag", "Ag", "Ag", "Ag", "Ag", "Ag", "Ag", "Ag", "Ag", "Ag", "Ag", "Ag", "Ag"], "positions_angstrom": [[-3.752, 6.095, 13.738], [-0.84, 1.687, 13.707], [1.606, 6.019, 13.801], [-0.939, 10.723, 13.849], [-6.006, 10.791, 13.821], [-0.987, 7.516, 13.829], [1.905, 2.976, 13.766], [4.104, 7.599, 13.757], [-6.261, 7.659, 13.784], [-3.454, 12.279, 13.87], [-3.451, 9.144, 13.844], [-0.911, 4.496, 13.756], [1.642, 9.138, 13.934], [-8.715, 9.252, 13.746], [4.536, 4.697, 13.747], [-0.054, 9.124, 12.622], [2.656, 4.576, 12.574], [-2.71, 4.555, 12.609], [-5.25, 9.173, 12.594], [-10.525, 9.18, 12.558], [-4.395, 7.656, 11.375], [-1.801, 3.059, 11.365], [0.88, 7.623, 11.419], [-1.744, 12.201, 11.373], [3.515, 3.061, 11.354], [-1.788, 6.079, 11.377], [0.885, 1.51, 11.312], [3.493, 6.064, 11.342], [0.885, 10.656, 11.417], [-4.387, 10.677, 11.369], [-1.743, 9.142, 11.383], [0.872, 4.56, 11.362], [-4.4, 4.57, 11.322], [-6.994, 9.161, 11.358], [6.186, 4.572, 11.363], [-2.638, 7.622, 10.116], [-0.019, 3.054, 10.108], [2.617, 7.613, 10.107], [-7.903, 7.615, 10.127], [5.288, 3.053, 10.111], [-5.292, 6.115, 10.118], [5.276, 6.091, 10.109], [-0.006, 6.103, 10.129], [-2.627, 10.672, 10.118], [2.655, 1.53, 10.103], [-3.519, 6.095, 8.859], [-0.88, 1.523, 8.859], [1.76, 6.095, 8.859], [-0.88, 10.667, 8.859], [-6.158, 10.667, 8.859], [-0.879, 7.62, 8.859], [1.76, 3.049, 8.859], [-3.519, 3.049, 8.859], [-6.158, 7.62, 8.859], [-3.519, 12.192, 8.859], [-3.52, 9.143, 8.859], [-0.881, 4.572, 8.859], [1.759, 9.143, 8.859], [-8.799, 9.143, 8.859], [4.398, 4.572, 8.859], [0.0, 9.143, 7.675], [2.64, 4.571, 7.675], [-2.639, 4.571, 7.675], [-5.279, 9.143, 7.675], [-10.558, 9.143, 7.675], [-4.375, 7.578, 6.427], [-1.736, 3.007, 6.427], [0.904, 7.578, 6.427], [-1.736, 12.15, 6.427], [3.543, 3.007, 6.427], [-1.736, 6.136, 6.427], [0.903, 1.564, 6.427], [3.543, 6.136, 6.427], [-7.015, 6.136, 6.427], [-4.376, 10.707, 6.427], [-1.805, 9.143, 6.427], [0.834, 4.572, 6.427], [-4.445, 4.572, 6.427], [-7.084, 9.143, 6.427], [6.113, 4.572, 6.427], [-2.639, 7.62, 5.5], [0.001, 3.048, 5.5], [2.64, 7.62, 5.5], [-7.918, 7.62, 5.5], [-5.278, 12.191, 5.5], [-5.279, 6.095, 5.5], [5.279, 6.095, 5.5], [0.0, 6.095, 5.5], [-2.639, 10.667, 5.5], [-7.918, 10.667, 5.5], [2.554, 13.541, 16.15], [1.328, 10.879, 16.227], [7.029, 13.654, 16.236], [0.254, 15.208, 16.124], [-0.892, 12.512, 16.186], [4.791, 15.318, 16.233], [-1.978, 17.072, 16.144], [-3.019, 14.276, 16.163], [2.572, 17.047, 16.17], [-3.55, 19.372, 16.21], [-4.886, 16.44, 16.083], [0.506, 18.996, 16.162], [4.812, 11.887, 16.156], [-6.968, 18.362, 16.17], [-1.302, 21.13, 16.237], [4.872, 13.516, 18.416], [3.054, 11.334, 18.374], [1.202, 9.139, 18.43], [2.714, 15.288, 18.385], [0.854, 13.116, 18.367], [-0.966, 10.897, 18.43], [0.577, 17.094, 18.315], [-1.31, 14.918, 18.386], [-3.115, 12.672, 18.4], [-1.477, 18.989, 18.304], [-3.394, 16.754, 18.464], [-5.22, 14.515, 18.26], [-3.523, 20.908, 18.447], [-5.356, 18.679, 18.371], [-7.226, 16.434, 18.313], [2.915, 13.275, 20.518], [0.979, 11.141, 20.518], [6.962, 13.58, 20.518], [0.803, 15.103, 20.518], [-1.132, 12.97, 20.518], [4.85, 15.408, 20.518], [-1.308, 16.932, 20.518], [-3.244, 14.799, 20.518], [2.739, 17.237, 20.518], [-3.42, 18.761, 20.518], [-5.355, 16.627, 20.518], [0.627, 19.066, 20.518], [5.026, 11.446, 20.518], [-7.467, 18.456, 20.518], [-1.484, 20.894, 20.518], [4.938, 13.427, 22.556], [3.003, 11.294, 22.556], [1.067, 9.16, 22.556], [2.827, 15.256, 22.556], [0.891, 13.122, 22.556], [-1.044, 10.989, 22.556], [0.715, 17.084, 22.556], [-1.22, 14.951, 22.556], [-3.156, 12.818, 22.556], [-1.396, 18.913, 22.556], [-3.332, 16.78, 22.556], [-5.267, 14.646, 22.556], [-3.508, 20.742, 22.556], [-5.443, 18.608, 22.556], [-7.379, 16.475, 22.556]]}, "structure_relaxed_by_DFT": {"cell_angstrom": [[7.918, 4.572, 0.0], [-10.558, 9.143, 0.0], [0.0, 0.0, 28.056]], "elements": ["Ta", "Ta", "Ta", "Ta", "Ta", "Ta", "Ta", "Ta", "Ta", "Ta", "Ta", "Ta", "Ta", "Ta", "Ta", "N", "N", "N", "N", "N", "Ta", "Ta", "Ta", "Ta", "Ta", "Ta", "Ta", "Ta", "Ta", "Ta", "Ta", "Ta", "Ta", "Ta", "Ta", "N", "N", "N", "N", "N", "N", "N", "N", "N", "N", "Ta", "Ta", "Ta", "Ta", "Ta", "Ta", "Ta", "Ta", "Ta", "Ta", "Ta", "Ta", "Ta", "Ta", "Ta", "N", "N", "N", "N", "N", "Ta", "Ta", "Ta", "Ta", "Ta", "Ta", "Ta", "Ta", "Ta", "Ta", "Ta", "Ta", "Ta", "Ta", "Ta", "N", "N", "N", "N", "N", "N", "N", "N", "N", "N", "Ag", "Ag", "Ag", "Ag", "Ag", "Ag", "Ag", "Ag", "Ag", "Ag", "Ag", "Ag", "Ag", "Ag", "Ag", "Ag", "Ag", "Ag", "Ag", "Ag", "Ag", "Ag", "Ag", "Ag", "Ag", "Ag", "Ag", "Ag", "Ag", "Ag", "Ag", "Ag", "Ag", "Ag", "Ag", "Ag", "Ag", "Ag", "Ag", "Ag", "Ag", "Ag", "Ag", "Ag", "Ag", "Ag", "Ag", "Ag", "Ag", "Ag", "Ag", "Ag", "Ag", "Ag", "Ag", "Ag", "Ag", "Ag", "Ag", "Ag"], "positions_angstrom": [[-3.782, 6.09, 13.686], [-0.834, 1.71, 13.689], [1.61, 6.031, 13.765], [-0.94, 10.756, 13.802], [-5.979, 10.822, 13.768], [-0.956, 7.48, 13.788], [1.891, 2.956, 13.736], [4.116, 7.559, 13.725], [-6.257, 7.638, 13.733], [-3.456, 12.265, 13.834], [-3.423, 9.161, 13.786], [-0.862, 4.501, 13.728], [1.671, 9.132, 13.885], [-8.69, 9.237, 13.713], [4.535, 4.677, 13.715], [-0.039, 9.124, 12.633], [2.658, 4.558, 12.574], [-2.698, 4.552, 12.633], [-5.244, 9.171, 12.586], [-10.52, 9.182, 12.573], [-4.386, 7.644, 11.359], [-1.794, 3.043, 11.364], [0.89, 7.607, 11.407], [-1.738, 12.191, 11.373], [3.52, 3.046, 11.347], [-1.778, 6.084, 11.38], [0.882, 1.515, 11.318], [3.503, 6.062, 11.34], [0.898, 10.665, 11.405], [-4.377, 10.678, 11.356], [-1.735, 9.138, 11.379], [0.867, 4.554, 11.362], [-4.402, 4.564, 11.334], [-7.007, 9.16, 11.362], [6.177, 4.565, 11.369], [-2.631, 7.617, 10.12], [-0.018, 3.053, 10.11], [2.622, 7.61, 10.112], [-7.903, 7.613, 10.129], [5.29, 3.049, 10.112], [-5.289, 6.105, 10.119], [5.28, 6.086, 10.113], [-0.005, 6.096, 10.133], [-2.621, 10.671, 10.119], [2.65, 1.521, 10.104], [-3.519, 6.095, 8.859], [-0.88, 1.523, 8.859], [1.76, 6.095, 8.859], [-0.88, 10.667, 8.859], [-6.158, 10.667, 8.859], [-0.879, 7.62, 8.859], [1.76, 3.049, 8.859], [-3.519, 3.049, 8.859], [-6.158, 7.62, 8.859], [-3.519, 12.192, 8.859], [-3.52, 9.143, 8.859], [-0.881, 4.572, 8.859], [1.759, 9.143, 8.859], [-8.799, 9.143, 8.859], [4.398, 4.572, 8.859], [0.0, 9.143, 7.675], [2.64, 4.571, 7.675], [-2.639, 4.571, 7.675], [-5.279, 9.143, 7.675], [-10.558, 9.143, 7.675], [-4.375, 7.578, 6.427], [-1.736, 3.007, 6.427], [0.904, 7.578, 6.427], [-1.736, 12.15, 6.427], [3.543, 3.007, 6.427], [-1.736, 6.136, 6.427], [0.903, 1.564, 6.427], [3.543, 6.136, 6.427], [-7.015, 6.136, 6.427], [-4.376, 10.707, 6.427], [-1.805, 9.143, 6.427], [0.834, 4.572, 6.427], [-4.445, 4.572, 6.427], [-7.084, 9.143, 6.427], [6.113, 4.572, 6.427], [-2.639, 7.62, 5.5], [0.001, 3.048, 5.5], [2.64, 7.62, 5.5], [-7.918, 7.62, 5.5], [-5.278, 12.191, 5.5], [-5.279, 6.095, 5.5], [5.279, 6.095, 5.5], [0.0, 6.095, 5.5], [-2.639, 10.667, 5.5], [-7.918, 10.667, 5.5], [2.557, 13.524, 16.08], [1.265, 10.874, 16.159], [6.981, 13.668, 16.167], [0.282, 15.222, 16.077], [-0.938, 12.535, 16.157], [4.766, 15.321, 16.202], [-1.914, 17.092, 16.136], [-3.045, 14.312, 16.139], [2.575, 17.081, 16.14], [-3.606, 19.305, 16.195], [-4.852, 16.524, 16.037], [0.559, 19.1, 16.108], [4.81, 11.874, 16.085], [-7.036, 18.349, 16.121], [-1.388, 21.123, 16.184], [4.864, 13.494, 18.349], [3.031, 11.326, 18.277], [1.153, 9.154, 18.361], [2.71, 15.278, 18.312], [0.846, 13.112, 18.287], [-1.008, 10.91, 18.368], [0.591, 17.121, 18.24], [-1.301, 14.928, 18.316], [-3.151, 12.701, 18.347], [-1.462, 18.995, 18.252], [-3.381, 16.771, 18.405], [-5.235, 14.576, 18.202], [-3.534, 20.893, 18.372], [-5.388, 18.659, 18.31], [-7.283, 16.456, 18.265], [2.905, 13.28, 20.417], [0.969, 11.146, 20.417], [6.952, 13.585, 20.417], [0.793, 15.109, 20.417], [-1.142, 12.975, 20.417], [4.84, 15.413, 20.417], [-1.318, 16.937, 20.417], [-3.254, 14.804, 20.417], [2.729, 17.242, 20.417], [-3.43, 18.766, 20.417], [-5.366, 16.632, 20.417], [0.617, 19.071, 20.417], [5.016, 11.451, 20.417], [-7.477, 18.461, 20.417], [-1.494, 20.899, 20.417], [4.928, 13.432, 22.455], [2.993, 11.299, 22.455], [1.057, 9.165, 22.455], [2.817, 15.261, 22.455], [0.881, 13.128, 22.455], [-1.054, 10.994, 22.455], [0.705, 17.09, 22.455], [-1.23, 14.956, 22.455], [-3.166, 12.823, 22.455], [-1.406, 18.918, 22.455], [-3.342, 16.785, 22.455], [-5.278, 14.651, 22.455], [-3.518, 20.747, 22.455], [-5.454, 18.614, 22.455], [-7.389, 16.48, 22.455]]}, "work_of_adhesion_is_capped": "The calculated work to part is larger than the metal's own work of cohesion, so the work of adhesion is the latter. The work to part is the interface's, and a margin of under about 0.1 J/m² doesn't settle which would break first.", "run_times": ["search of a film's placings with PET-MAD (150 atoms): 88 s on 16 vCPUs (AMD EPYC).", "r²SCAN+rVV10 relaxation of a slab, 5 runs (60 to 150 atoms): 57 to 583 s each on 16 vCPUs (AMD EPYC, Intel Xeon)."]}